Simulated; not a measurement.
{"formula": "RbAcNb2O7", "space_group": "P4/mmm", "property": "band gap", "method": {"name": "HSE06, without phonons or spin–orbit coupling, but for the values that name the coupling", "program": "dft", "known_error": "In our tests on 25 oxides of early transition metals to which it gave 2 to 4 eV, HSE06 missed the measured gap, mostly an edge of absorption, by 0.4 eV on average, and was usually too wide."}, "notes": ["The change that spin–orbit coupling makes to the gap is from HSE06 made self-consistent with it."], "structure": {"cell": {"a": 3.904, "c": 11.283}, "sites": [["Rb", "1a", 0, 0, 0], ["Ac", "1b", 0, 0, 0.5], ["Nb", "2h", 0.5, 0.5, 0.2907], ["O", "1d", 0.5, 0.5, 0.5], ["O", "2h", 0.5, 0.5, 0.134], ["O", "4i", 0, 0.5, 0.3276]], "relaxed_in": "r²SCAN", "starting_structure": "a calculated one from the Alexandria database"}, "values": {"band_gap_eV": 3.1, "gap_type": "indirect", "valence_top_at": "A", "conduction_bottom_at": "Γ", "least_direct_gap_eV": 3.33, "least_direct_gap_at": "Γ", "band_gap_with_spin_orbit_eV": 2.99, "least_direct_gap_with_spin_orbit_eV": 3.17}, "ground_state": {"method": "r²SCAN", "program": "dft", "energy_above_hull_meV_per_atom": 3, "band_gap_eV": 2.07, "band_gap_with_spin_orbit_eV": 1.97, "magnetic_order": "none"}, "run_times": {"this_property": ["HSE06 single point with band energies (11 atoms, 50 k-points, bands at 4 k-points): 23 s on 16 vCPUs (Intel Xeon).", "HSE06 single point (11 atoms, 18 k-points): 8 s on 16 vCPUs (Intel Xeon).", "HSE06+SOC single point (11 atoms, 18 k-points): 76 s on 16 vCPUs (Intel Xeon).", "Together these used 29 vCPU-minutes."]}}